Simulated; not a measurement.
{"formula": "C3H8NO5P", "space_group": "P2_1/c", "property": "relaxed structure and formation energy", "method": {"name": "r²SCAN+rVV10", "program": "dft", "known_error": "On molecular and organic crystals with hydrogen in our tests, none with a Hubbard U, it put 14 formation energies 0.1 eV per atom below their measured enthalpies, and made volumes 5% too small, on average. Its competing phases and elements may have used any of our builds. Put on one zero, their energies agreed within 0.13 meV per atom in nine of ten, but about one magnetic run in fifty ended in another state."}, "notes": ["The hull is built from a list of measured and predicted phases of these elements, in the same method. Most of those were relaxed by a learned potential and then loosely by DFT, which in a few left the potential's cell as it was.", "The formation energy leaves out zero-point energy, which matters with so much hydrogen, and in our tests those of compounds rich in N–H bonds lay 0.06 to 0.19 eV per atom below their measured enthalpies.", "The cohesive energy is relative to free atoms, and not to free molecules.", "An organic compound can lie far above the hull and still keep, since its bonds change only over high barriers.", "The groups are judged by their atoms' distances, and leave out bonds to metals.", "A label such as C1 counts that element's sites, in the structure's order.", "The formation energy is relative to graphite, H₂ molecules, black P (measured enthalpies usually start from red P or else from white P, which lies higher), O₂ molecules and N₂ molecules.", "Our list of phases has no other structure of this formula, so none was compared.", "In a crystal of molecules, the gap in r²SCAN+rVV10 was typically 35 to 45% narrower than by G₀W₀ in our tests."], "values": {"formation_energy_eV_per_atom": -0.886, "energy_above_hull_meV_per_atom": 156, "cohesive_energy_eV_per_atom": 4.46, "band_gap_eV": 5.76, "gap_is_direct": true, "least_direct_gap_eV": 5.76, "density_g_per_cm3": 1.79, "volume_Å3_per_atom": 8.72, "magnetic_order": "none", "covalent_groups_of_non_metals_per_formula_unit": {"C3H8NO5P": 1}, "dimensions_of_bonding": 0, "is_polar": false, "nearest_neighbours_Å": {"H–O": 1.01, "H–N": 1.04, "C–H": 1.09, "C–O": 1.22, "P–O": 1.51}, "neighbours": {"C1": "2 O at 1.22 and 1.31 Å (127° apart) and 1 C at 1.51 Å", "C2": "2 H at 1.09 Å (108° apart), 1 N at 1.48 Å and 1 C at 1.51 Å (N–C–C 112°)", "C3": "2 H at 1.09 Å (109° apart), 1 N at 1.49 Å and 1 P at 1.82 Å (N–C–P 111°)", "H1, H2, H4 and H6": "1 C at 1.09 Å", "H3 and H8": "1 O at 1.01 to 1.02 Å, facing 1 O at 1.54 to 1.59 Å (O–H···O 168 to 171°)", "H5": "1 N at 1.04 Å, facing 1 O at 1.77 Å (N–H···O 160°)", "H7": "1 N at 1.04 Å, facing 1 O at 1.74 Å (N–H···O 149°)", "P": "3 O (2 at 1.51 and 1 at 1.58 Å) and 1 C at 1.82 Å", "O1": "1 C at 1.22 Å", "O2": "1 H at 1.02 Å and 1 C at 1.31 Å", "O3 and O4": "1 P at 1.51 Å", "O5": "1 H at 1.01 Å and 1 P at 1.58 Å", "N": "2 H at 1.04 Å (108° apart) and 2 C at 1.48 and 1.49 Å (C–N–C 114°)"}, "lowest_mixture_of_other_formulas": [{"formula": "NH4H2PO4", "space_group": "Fdd2", "share_of_atoms": 0.667, "formation_energy_eV_per_atom": -1.296, "structure_is_from": "the Materials Project"}, {"formula": "H2O", "space_group": "R-3", "share_of_atoms": 0.167, "formation_energy_eV_per_atom": -1.067, "structure_is_from": "the Materials Project"}, {"formula": "C", "share_of_atoms": 0.167}], "energy_above_that_mixture_meV_per_atom": 156}, "measured": ["Measured at 293 K: a = 8.682 Å, b = 7.973 Å, c = 9.875 Å and β = 105.74° (Acta Chemica Scandinavica, 1979; COD 1549491). The relaxed volume is 4.6% smaller. In the measured cell, the relaxed fractional coordinates put every atom but H within 0.08 Å of its measured place, and every H within 0.33 Å. A measured place of H is often rough, above all where it was found with X-rays, which hardly see H and put it too near the atom that it is bonded to.", "Measured: volume 9.14 Å³/atom (293 K, diffraction)."], "structure": {"cell": {"a": 8.659, "b": 7.862, "c": 9.648, "beta": 107.09}, "sites": [["C", "4e", 0.0137, 0.1084, 0.3512], ["C", "4e", 0.1171, 0.0384, 0.2625], ["C", "4e", 0.3423, 0.2467, 0.3237], ["H", "4e", 0.0828, 0.0945, 0.1542], ["H", "4e", 0.0982, 0.5987, 0.7515], ["H", "4e", 0.2161, 0.6132, 0.1594], ["H", "4e", 0.2677, 0.1687, 0.8666], ["H", "4e", 0.3189, 0.0232, 0.4396], ["H", "4e", 0.3235, 0.2229, 0.7097], ["H", "4e", 0.3525, 0.5068, 0.7776], ["H", "4e", 0.5044, 0.614, 0.3893], ["P", "4e", 0.4471, 0.7236, 0.5721], ["O", "4e", 0.0685, 0.1745, 0.4696], ["O", "4e", 0.1393, 0.5872, 0.2193], ["O", "4e", 0.3515, 0.6203, 0.0865], ["O", "4e", 0.3951, 0.5543, 0.6162], ["O", "4e", 0.4521, 0.7218, 0.4096], ["N", "4e", 0.2907, 0.0679, 0.3332]], "relaxed_in": "r²SCAN+rVV10", "before_relaxation": {"source": "a measured one from the Crystallography Open Database", "space_group": "P2_1/c", "cell": {"a": 8.682, "b": 7.973, "c": 9.875, "beta": 105.74}, "sites": [["C", "4e", 0.0148, 0.1076, 0.3513], ["C", "4e", 0.1213, 0.0358, 0.2671], ["C", "4e", 0.3437, 0.2419, 0.3252], ["H", "4e", 0.0949, 0.0927, 0.1718], ["H", "4e", 0.1046, 0.5905, 0.7588], ["H", "4e", 0.1959, 0.5986, 0.1771], ["H", "4e", 0.2782, 0.1816, 0.8632], ["H", "4e", 0.3215, 0.0127, 0.4277], ["H", "4e", 0.3282, 0.2331, 0.7109], ["H", "4e", 0.3449, 0.5085, 0.7939], ["H", "4e", 0.4804, 0.6462, 0.3861], ["P", "4e", 0.449, 0.7244, 0.5747], ["O", "4e", 0.065, 0.1768, 0.4632], ["O", "4e", 0.1355, 0.5834, 0.2166], ["O", "4e", 0.3523, 0.623, 0.0868], ["O", "4e", 0.4005, 0.5583, 0.6215], ["O", "4e", 0.4562, 0.7187, 0.417], ["N", "4e", 0.2931, 0.0657, 0.3368]]}}, "notes_on_the_results": {"notes": ["DFT reaches this structure both by itself and after a learned potential has taken the relaxation's first steps. No distortion of lower symmetry was looked for, except any that an order of spins or orbitals brings, so the crystal may be unstable against one.", "The strongest bonds, judged by their lengths, form separate C₃H₈PO₅N groups, and the shortest contact between those is H–O at 1.54 Å. Between atoms other than H it is O–O at 2.54 Å.", "No moments survive from a start with parallel spins.", "The band gap is direct, at Γ."]}, "run_times": {"relaxation_and_ground_state": ["The learned potential PET-MAD, first guess at the structure, which DFT may not use (72 atoms): 47 s on 4 vCPUs (AMD EPYC).", "r²SCAN+rVV10 single point, 2 runs (72 atoms, 18 k-points, spin-polarised): 11 to 13 s each on 16 vCPUs (AMD EPYC).", "r²SCAN+rVV10 relaxation, 4 runs (72 atoms): from 14 s (60 k-points, 2 steps) to 31 s (18 k-points, 12 steps) on 16 vCPUs, summing to 91 s.", "r²SCAN+rVV10 single point with band energies, 2 runs (72 atoms, 3×3×3 k-mesh): 9 s (bands at 5 k-points) and 24 s (bands at 68 k-points) on 16 vCPUs (AMD EPYC).", "Together these used 43 vCPU-minutes."]}}